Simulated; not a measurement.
{"formula": "BaU4O10", "space_group": "I4/mmm", "property": "band gap", "method": {"name": "HSE06, without phonons or spin–orbit coupling", "program": "dft", "known_error": "We have no test on such magnets, and in our tests on four magnetic dioxides of actinides HSE06 missed the measured gap by 0.3 eV on average."}, "notes": ["The least direct gap is taken within one spin.", "HSE06 with spin–orbit coupling isn't set up here for magnets.", "Spin–orbit coupling, which is left out, splits a partly filled f shell, and may change this gap markedly.", "Coordinates of k are in the reciprocal axes of the conventional cell.", "The remaining notes are on the crystal's structure and ground state.", "The ground state's moments on uranium are the spins alone, without the orbital moments that spin–orbit coupling brings. The real moments on uranium, and their order, may be quite different, or they may vanish.", "r²SCAN+U can choose the wrong magnetic order, or give one to a crystal that really has none."], "caution": "The crystal's structure or ground state is in some doubt; see the notes after the results.", "structure": {"cell": {"a": 3.839, "c": 28.591}, "sites": [["Ba", "2a", 0, 0, 0], ["U", "4e", 0, 0, 0.2015], ["U", "4e", 0, 0, 0.3966], ["O", "4d", 0, 0.5, 0.25], ["O", "8g", 0, 0.5, 0.0652], ["O", "8g", 0, 0.5, 0.1555]], "relaxed_in": "r²SCAN+U (U = 1 eV on uranium)", "starting_structure": "a calculated one from the Alexandria database"}, "values": {"band_gap_eV": 0.11, "gap_type": "indirect", "valence_top_at": "Γ", "conduction_bottom_at": "zone-boundary point k = (0.5, 0.5, 0)", "least_direct_gap_eV": 0.24, "least_direct_gap_at": "zone-boundary point k = (0.5, 0.5, 0)", "band_gap_with_spin_orbit_eV": null, "sizes_of_the_largest_moments_within_atomic_spheres_μB": {"U": 1.69}}, "ground_state": {"method": "r²SCAN+U", "program": "dft", "energy_above_hull_meV_per_atom": 91, "band_gap_eV": 0.0, "band_gap_with_spin_orbit_eV": 0.0, "magnetic_order": "ferromagnetic", "kind_of_order_is_decided_in_this_method": false}, "notes_on_the_results": {"notes": ["Both edges belong to the majority spin.", "The remaining notes are on the crystal's structure and ground state.", "The magnetic order is undecided, since a further order might lie lower by a rougher run, and the search that included it couldn't be completed.", "The crystal comes out as a metal with its U, which suits insulators: a U favours moments, and an order of charges or orbitals that would open a gap can be missed."]}, "run_times": {"this_property": ["HSE06 single point with band energies, 3 runs (15 atoms, 81 k-points, spin-polarised): from 21 min (bands at 8 k-points) to 3.4 h (bands at 4 k-points) on 16 vCPUs (Intel Xeon), summing to 6.3 h.", "PBEsol+U single point, 2 runs (15 atoms, 15 k-points, spin-polarised): 45 s to 1.7 min each on 4 vCPUs (Intel Xeon).", "PBEsol+U search for the lowest filling of the orbitals (15 atoms, 15 k-points, spin-polarised, light settings): 9.2 min on 4 vCPUs (Intel Xeon).", "Together these used 102 vCPU-hours."]}}